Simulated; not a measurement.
{"formula": "AlSe", "space_group": "P6_3/mmc", "property": "one free layer's structure and bands, and the energy to peel it off the crystal", "method": {"name": "r²SCAN+rVV10, with HSE06 for the gap that is marked so", "program": "dft", "known_error": "In our tests its exfoliation energies lay within the wide scatter of measurements for three crystals and 35% under the one measurement for a fourth, the gaps of 11 monolayers were on average a fifth narrower than tunnelling spectra give on a substrate (which itself narrows them), and the ionisation energies of three dichalcogenides were within 0.15 eV of the usual values on a substrate, so that with the narrow gaps their affinities came out 0.4 to 0.6 eV too large, while wide-gap BN's ionisation energy was 1.5 eV too small. Those tests were all without HSE06."}, "notes": ["The layer's values leave out spin–orbit coupling.", "The shortest contact between the crystal's layers is Se–Se.", "The layer was relaxed with about 14 Å of vacuum between its images, keeping its symmetry, and wasn't tested for distortions or unstable vibrations. Its cell is converged to about 0.3% by its stress, with any steps made between relaxations in fixed cells.", "The space group and the ground state are the bulk crystal's, as are the sizes of the errors in the later notes, though their warnings about the method hold for the layer too.", "The remaining notes are on the crystal's structure and ground state.", "The gap in r²SCAN+rVV10 is typically 20 to 30% too narrow, by our tests."], "caution": "Some of these results are doubtful; see the notes after them.", "values": {"exfoliation_energy_meV_per_Å2": 14.4, "exfoliation_energy_meV_per_atom": 44, "layer_band_gap_eV": 2.29, "layer_gap_is_direct": false, "layer_least_direct_gap_eV": 2.99, "layer_valence_top_at": "a point 0.3 of the way from Γ to K", "layer_conduction_bottom_at": "M", "layer_band_gap_hse06_eV": 2.68, "layer_ionisation_energy_eV": 6.07, "layer_electron_affinity_eV": 3.78, "layer_magnetic_order": "none", "layer_thickness_between_outermost_nuclei_Å": 4.87, "layer_strain_when_freed_percent": 0.0, "layer_spacing_in_the_crystal_Å": 8.24, "shortest_contact_between_layers_Å": 4.01}, "structure": {"free_layer": {"layer_group_in_its_standard_setting": "p-6m2", "cell": {"a": 3.746, "b": 3.746, "gamma": 120.0}, "columns": ["element", "x", "y", "height_Å"], "atoms": [["Al", 0.6667, 0.3333, -1.289], ["Al", 0.6667, 0.3333, 1.289], ["Se", 0.3333, 0.6667, -2.434], ["Se", 0.3333, 0.6667, 2.434]], "relaxed_in": "r²SCAN+rVV10"}, "bulk_crystal": {"cell": {"a": 3.746, "c": 16.481}, "sites": [["Al", "4f", "1/3", "2/3", 0.1718], ["Se", "4f", "1/3", "2/3", 0.6023]], "relaxed_in": "r²SCAN+rVV10", "starting_structure": "a calculated one from the Alexandria database"}}, "ground_state": {"method": "r²SCAN+rVV10", "program": "dft", "energy_above_hull_meV_per_atom": 11, "magnetic_order": "none"}, "notes_on_the_results": {"notes": ["Where the edges lie is less sure than the gap, since other valleys may come close.", "In HSE06, by the DFT code, at the same positions and without spin–orbit coupling, the layer's gap is 2.68 eV, indirect by 0.73 eV. The crystal's gap in HSE06 is 1.81 eV."]}, "run_times": {"this_property": ["r²SCAN+rVV10 single point, 5 runs: from 7 s to 8 s (both of those: 8 atoms, 72 k-points) on 4 vCPUs (AMD EPYC), summing to 37 s.", "r²SCAN+rVV10 relaxation in a fixed cell, 2 runs (4 atoms, 36 k-points, cell with vacuum): 7 s (2 steps) and 9 s (5 steps) on 4 vCPUs (AMD EPYC).", "r²SCAN+rVV10 single point with band energies, 3 runs (4 atoms, 36 k-points, cell with vacuum): from 6 s (bands at 10 k-points) to 13 s (bands at 57 k-points) on 4 vCPUs (AMD EPYC), summing to 31 s.", "HSE06 single point with band energies, 2 runs (bands at 3 k-points): 17 s (4 atoms, 72 k-points, cell with vacuum) and 24 s (8 atoms, 98 k-points) on 16 vCPUs (AMD EPYC).", "Together these used 17 vCPU-minutes."]}}